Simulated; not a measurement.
{"formula": "TiPt3", "space_group": "Pm-3m", "property": "plasma frequency and Fermi velocity", "method": {"name": "r²SCAN", "program": "The DFT code and BoltzTraP2 26.3.1", "known_error": "In our tests on 28 metals, its plasma frequencies missed the measured ones by 13% in the median and were mostly too high, most of all in the magnets Fe and FeSn, at 1.7 and 2.6 times the measured."}, "notes": ["BoltzTraP2 interpolated the bands from 330 irreducible k-points. The sums over the Fermi surface are at 300 K, without spin–orbit coupling. The plasma frequency is Drude's, unscreened. All electrons are taken to have one mean free path λ, which isn't calculated. Correlations that make electrons heavier are left out."], "values": {"plasma_frequency_eV": 2.41, "rms_fermi_velocity_1e5_m_per_s": 3.7, "resistivity_times_mean_free_path_1e-16_ohm_m2": 37.0}, "structure": {"cell": {"a": 3.921}, "sites": [["Ti", "1a", 0, 0, 0], ["Pt", "3c", 0, 0.5, 0.5]], "relaxed_in": "r²SCAN", "starting_structure": "a measured one from the Crystallography Open Database"}, "ground_state": {"method": "r²SCAN", "program": "dft", "energy_above_hull_meV_per_atom": 0, "magnetic_order": "none"}, "run_times": {"this_property": ["r²SCAN single point with band energies, 5 runs (4 atoms, 686 k-points): from 6 s (bands at 60 k-points) to 11 s (bands at 320 k-points) on 4 vCPUs, summing to 46 s.", "BoltzTraP2, band interpolation and Boltzmann transport, 3 runs (4 atoms, 7 bands): from 9 s (60 irreducible k-points) to 15 s (330 irreducible k-points) on 4 vCPUs (AMD EPYC), summing to 38 s.", "Together these used 5.6 vCPU-minutes."]}}